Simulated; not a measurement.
{"formula": "AcCoTcO6", "space_group": "P312", "property": "effective masses", "method": {"name": "r²SCAN+U without spin–orbit coupling or phonons, as the bare bands' conductivity masses, averaged over each edge's carriers at 300 K", "program": "The DFT code and BoltzTraP2 26.3.1"}, "notes": ["A carrier's mass is the harmonic mean over directions.", "The distance to the next band is the least at one k-point, among the states within 0.1 eV of the edge.", "The masses are averaged over magnetic domains.", "Spin–orbit coupling on its heavy atoms can change the masses markedly.", "The moments are held in their order, which a real crystal may have lost at 300 K. Another order, even of nearly the same energy, can halve or double a heavy mass.", "These masses can depend strongly on the U, and with the same U two codes differed by a quarter in one of our tests. Real carriers in such a crystal may hop as small polarons, which are left out.", "The remaining notes are on the crystal's structure and ground state.", "r²SCAN+U can choose the wrong magnetic order, or give one to a crystal that really has none."], "caution": "Some of these results are doubtful; see the notes after them.", "structure": {"cell": {"a": 5.083, "c": 5.288}, "sites": [["Co", "1a", 0, 0, 0], ["Ac", "1d", "1/3", "2/3", 0.5], ["Tc", "1e", "2/3", "1/3", 0], ["O", "6l", 0.3307, 0.0541, 0.7981]], "relaxed_in": "r²SCAN+U (U = 2.3 eV on Co)", "starting_structure": "a calculated one from the Alexandria database"}, "values": {"electron_mass_mₑ": 7.3, "electron_masses_by_direction_mₑ": {"in the ab plane": 9.6, "along c": 5.0}, "electron_density_of_states_mass_mₑ": 14, "effective_density_of_conduction_states_at_300_K_per_cm3": 1.3e+21, "distance_to_the_next_conduction_band_of_its_spin_eV": 0.0, "hole_mass_mₑ": 10, "hole_masses_by_direction_mₑ": {"in the ab plane": 9.3, "along c": 13}, "hole_density_of_states_mass_mₑ": 10, "effective_density_of_valence_states_at_300_K_per_cm3": 8.4e+20, "distance_to_the_next_valence_band_of_its_spin_eV": 0.78}, "ground_state": {"method": "r²SCAN+U", "program": "dft", "energy_above_hull_meV_per_atom": 55, "magnetic_order": "antiferromagnetic"}, "notes_on_the_results": {"notes": ["The gap of these bands, 0.65 eV, is well under HSE06's, 1.85, but HSE06 can overstate the gaps of such compounds, so either may be the nearer.", "The magnetic cell is twice as large as the crystal's primitive cell. That folds the bands, so the next band can be the same one, brought from another wavevector.", "The remaining notes are on the crystal's structure and ground state.", "The crystal has moments on Tc, which has no U, and in our tests on such compounds the gap in r²SCAN+U was typically a third of HSE06's."], "on_the_method": {"known_error": "We have no test on magnets or on bands as narrow as its electrons' and holes', whose masses depend strongly on the functional and the U, and whose real carriers often hop as small polarons."}}, "run_times": {"this_property": ["r²SCAN+U single point with band energies, 6 runs (18 atoms, 256 k-points, spin-polarised): from 1.8 min (bands at 2 k-points) to 3.4 min (bands at 296 k-points) on 16 vCPUs, summing to 16 min.", "BoltzTraP2, band interpolation and Boltzmann transport (18 atoms, 8 bands, 411 irreducible k-points): 7 s on 4 vCPUs (AMD EPYC).", "Together these used 4.2 vCPU-hours."]}}